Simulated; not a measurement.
{"formula": "Y3Al5O12", "space_group": "Ia-3d", "property": "a dopant's or impurity's charge states, levels and formation energy", "of": {"defect": "P on Al's site", "site": ["Al", "24d", 0.375, 0, 0.25]}, "series": ["Guests on Al's site in Y3Al5O12 (Ia-3d)", "P on Al's site in different crystals"], "results": {"r²SCAN": {"method": {"name": "r²SCAN supercell at one k-point, searched from several starting structures in PBEsol, corrected for its size, and set against HSE06's band edges, with the energies of the states that are stable or nearly so from a larger supercell of 160 atoms", "program": "VASP 6.6.1 for the supercells and the alignment of the band edges, and our DFT code for the host's permittivities, gap in HSE06 and competing phases, with our own scripts for the search, the relaxations and the size correction", "known_error": "As it's run here, against 16 measured levels of s and p elements on a site (12 in Si or Ge), this method was 0.09 eV off on average, or 7% of the gap (34% at worst), where guessing mid-gap is 31% off. That passed our mark. It gave no value for 2 more. The tests of the method as it's run here weren't blind: the calculation, and our rules for which values count, were refined after results on those cases had been seen, though nothing was fitted to them. Formation energies were checked only for 8 interstitial 3d metals in Si, and were 0.43 eV (16%) from measured ones on average, and mostly too low.", "formation_energies": "They are VASP's, all lowered by 0.05 eV, which is our DFT code's difference from it on single points at a charge of +2, each with its own elements. That is because VASP's PAW files here are lighter."}, "values": {"host_band_gap_in_HSE06_eV": 6.25, "stable_charges": [2, 0], "further_charges_may_be_stable": true, "transition_levels": [{"charges": "+2/0", "above_valence_band_eV": 5.15, "below_conduction_band_eV": 1.1}], "formation_energy_with_fermi_level_at_valence_band_top_eV": {"+2": -6.69, "0": 3.6}, "formation_energy_with_fermi_level_in_mid_gap_eV": -0.44, "growth_for_these_energies": {"favours_the_defect": "most", "chemical_potentials_from_elements_at_0_K_eV": {"P": 0.0, "Al": -2.44}, "in_equilibrium_with": ["elemental P", "solid YPO₄ from the Materials Project"]}}, "bader_charges": {"method": "Bader's partition of r²SCAN's density in our DFT code, on VASP's structures and spins, in units of e. They are usually much smaller than formal charges.", "by_the_cell's_charge": {"+2": {"guest": 3.89, "atom_that_it_replaces": 2.57, "nearest_neighbours": [{"element": "O", "count": 4, "mean_charge": -1.61, "in_the_perfect_crystal": -1.64}]}, "0": {"guest": 2.31, "atom_that_it_replaces": 2.57, "nearest_neighbours": [{"element": "O", "count": 3, "mean_charge": -1.6, "in_the_perfect_crystal": -1.64}]}}}, "second_code": {"method": "Our DFT code repeated the stable states in r²SCAN as single points on VASP's structures and spins, with its own PAW files and its own energies of the elements. It then searched each for a lower electronic state, with the spin free and the atoms held. The structures, the band edges, any change in a larger supercell and any hydrogen-like estimate are taken from the first calculation, so those aren't checked.", "levels_above_valence_band": {"(+2/0)": {"VASP_eV": 5.15, "dft_eV": 5.16, "difference_as_percent_of_the_gap": 0.2}}, "formation_energy_from_the_elements_in_mid_gap": {"VASP_eV": 2.05, "dft_eV": 2.0, "difference_as_percent": -2.4}, "search_by_charge": {"+2": "It found no state more than 0.05 eV lower.", "0": "It found no state more than 0.05 eV lower."}}}, "HSE06": {"method": {"name": "HSE06 supercell at one k-point, with the atoms relaxed from where r²SCAN left them after a search in PBEsol, and corrected for its size, with r²SCAN's changes of energy in a larger supercell of 160 atoms", "program": "Our DFT code, after the semilocal runs in VASP 6.6.1, with our own scripts for the search, the relaxations and the size correction", "known_error": "As it's run here, against 18 measured levels of s and p elements on a site (13 in Si or Ge), this method was 0.08 eV off on average, or 9% of the gap (36% at worst), and mostly too high, where guessing mid-gap is 32% off. That passed our mark. The tests of the method as it's run here weren't blind: the calculation, and our rules for which values count, were refined after results on those cases had been seen, though nothing was fitted to them."}, "values": {"host_band_gap_eV": 6.28, "stable_charges": [2, 0], "further_charges_may_be_stable": true, "transition_levels": [{"charges": "+2/0", "above_valence_band_eV": 5.18, "below_conduction_band_eV": 1.11}]}}, "DD-RSH-CAM": {"method": {"name": "DD-RSH-CAM supercell at one k-point, with the atoms relaxed from where r²SCAN left them after a search in PBEsol, and corrected for its size, with r²SCAN's changes of energy in a larger supercell of 160 atoms", "program": "Our DFT code, after the semilocal runs in VASP 6.6.1, with our own scripts for the search, the relaxations and the size correction", "known_error": "As it's run here, against 16 measured levels of s and p elements on a site (13 in Si or Ge), this method was 0.10 eV off on average, or 10% of the gap (42% at worst), and mostly too high, where guessing mid-gap is 31% off. That passed our mark. It gave no value for 2 more. The tests of the method as it's run here weren't blind: the calculation, and our rules for which values count, were refined after results on those cases had been seen, though nothing was fitted to them."}, "values": {"host_band_gap_eV": 8.08, "stable_charges": [2, 0], "further_charges_may_be_stable": true, "transition_levels": [{"charges": "+2/0", "above_valence_band_eV": 6.52, "below_conduction_band_eV": 1.56}]}}}, "agreement": "The functionals r²SCAN, HSE06 and DD-RSH-CAM agree that this defect can turn positive (a donor level), and that it is stable at a charge of +2 and 0. A level counts here however deep it is, and needn't dope the crystal. Further charges may be stable in each. The one level that can be compared is (+2/0): r²SCAN, HSE06 and DD-RSH-CAM put it 82%, 82% and 81% of the way up their gaps, and differ by 1% of the gap. These results aren't independent: the hybrids start from r²SCAN's structures and spins, or from each other's, and try no other charge, and r²SCAN takes HSE06's band edges.", "formation_energy_from_the_elements_in_mid_gap": {"about": "The guest comes from its element at 0 K, and any atom that it replaces returns to its own, so no compound limits their chemical potentials. The Fermi level is in the middle of HSE06's gap, and each method has its own lowest charge there. The elements have r²SCAN's structures and magnetic orders in each method, but for weak moments and moves worth under 0.05 eV, and any change that r²SCAN found in a larger supercell is added in each. Unless it's noted otherwise, the r²SCAN and rev-vdW-DF2 values are VASP's, shifted by our DFT code's difference from it on single points in r²SCAN. The HSE06 value comes from the same code and supercells as its levels, with no dispersion forces. The rev-vdW-DF2 value comes from single points in VASP on r²SCAN's structures and spins, at each charge within 0.5 eV of the lowest in r²SCAN. HSE06's and rev-vdW-DF2's formation energies haven't been checked against measurements.", "r²SCAN": {"program": "VASP, shifted towards our DFT code", "charge": 2, "energy_eV": 2.0}, "HSE06": {"program": "our DFT code", "charge": 2, "energy_eV": 1.72, "by_charge_with_fermi_level_at_valence_band_top_eV": {"+2": -4.56, "0": 5.79}}, "rev-vdW-DF2": {"program": "VASP, shifted towards our DFT code", "charge": 2, "energy_eV": 2.19}, "agreement": {"on_the_sign": "they agree", "spread_eV": 0.47, "spread_as_percent_of_the_mean_size": 24}}, "explaining_quantities": {"about": "These are for the first supercell, and the charges that came out stable, except those whose energy is only an estimate. Each functional relaxes from the last one's structure, and stops once it's predicted to gain under 8 meV more (16 in r²SCAN, after its first step), so distances may be a few hundredths of an Å off its own minimum, or still the last one's. One k-point can split bonds that should be equal, by as much as 6% for a soft centre in a narrow gap, and so a splitting of that size doesn't show a real distortion. A guest's move off its site may be false too. Orbitals are Kohn–Sham ones at the supercell's one k-point, which misses the band edges, and count from that functional's own valence-band top with no correction for the cell's charge, so they aren't transition levels. The nearest atoms needn't all be bonded.", "host_band_edges_on_r²SCAN's_structure_with_the_mean_potentials_aligned": {"r²SCAN": {"valence_band_top_eV": 0.0, "conduction_band_bottom_eV": 5.12}, "HSE06": {"valence_band_top_eV": -0.83, "conduction_band_bottom_eV": 5.42}}, "host_static_permittivity_in_r²SCAN_principal_values": [11.2, 11.2, 11.2], "r²SCAN": {"moments_and_shares": "within VASP's atomic spheres", "nearest_atoms_of_the_replaced_atom_Å": {"O": [1.77, 1.77, 1.77, 1.77]}, "by_charge": {"+2": {"nearest_atoms_Å": {"O": [1.55, 1.55, 1.55, 1.55]}, "guest_off_its_site_Å": 0.0, "largest_move_of_a_host_atom_Å": 0.23, "the_cell's_moment_μB": 0, "highest_filled_orbital": {"eV": -0.14, "percent_on_the_guest": 0}, "lowest_empty_orbital": {"eV": 5.29, "percent_on_the_guest": 0}}, "0": {"nearest_atoms_Å": {"O": [1.59, 1.61, 1.61], "Al": [2.51]}, "guest_off_its_site_Å": 1.04, "largest_move_of_a_host_atom_Å": 0.28, "the_cell's_moment_μB": 0, "highest_filled_orbital": {"eV": 2.0, "percent_on_the_guest": 30}, "lowest_empty_orbital": {"eV": 5.3, "percent_on_the_guest": 0}}}}, "HSE06": {"moments_and_shares": "Hirshfeld's and Voronoi's, in our DFT code", "nearest_atoms_of_the_replaced_atom_Å": {"O": [1.77, 1.77, 1.77, 1.77]}, "by_charge": {"+2": {"nearest_atoms_Å": {"O": [1.54, 1.54, 1.54, 1.54]}, "guest_off_its_site_Å": 0.0, "largest_move_of_a_host_atom_Å": 0.24, "the_cell's_moment_μB": 0, "highest_filled_orbital": {"eV": -0.13, "percent_on_the_guest": 0}, "lowest_empty_orbital": {"eV": 6.5, "percent_on_the_guest": 0}}, "0": {"nearest_atoms_Å": {"O": [1.59, 1.6, 1.6], "Al": [2.49]}, "guest_off_its_site_Å": 1.07, "largest_move_of_a_host_atom_Å": 0.29, "the_cell's_moment_μB": 0, "highest_filled_orbital": {"eV": 2.18, "percent_on_the_guest": 35}, "lowest_empty_orbital": {"eV": 6.49, "percent_on_the_guest": 1}}}}, "DD-RSH-CAM": {"moments_and_shares": "Hirshfeld's and Voronoi's, in our DFT code", "nearest_atoms_of_the_replaced_atom_Å": {"O": [1.76, 1.76, 1.76, 1.76]}, "by_charge": {"+2": {"nearest_atoms_Å": {"O": [1.53, 1.53, 1.53, 1.53]}, "guest_off_its_site_Å": 0.0, "largest_move_of_a_host_atom_Å": 0.25, "the_cell's_moment_μB": 0, "highest_filled_orbital": {"eV": -0.13, "percent_on_the_guest": 0}, "lowest_empty_orbital": {"eV": 8.31, "percent_on_the_guest": 0}}, "0": {"nearest_atoms_Å": {"O": [1.57, 1.58, 1.58], "Al": [2.48]}, "guest_off_its_site_Å": 1.07, "largest_move_of_a_host_atom_Å": 0.34, "the_cell's_moment_μB": 0, "highest_filled_orbital": {"eV": 2.65, "percent_on_the_guest": 38}, "lowest_empty_orbital": {"eV": 8.31, "percent_on_the_guest": 1}}}}}, "structure": {"host": {"relaxed_in": "r²SCAN", "relaxed_by": "our DFT code", "cell": {"a": 12.01}, "sites": [["Y", "24c", 0.125, 0, 0.25], ["Al", "16a", 0, 0, 0], ["Al", "24d", 0.375, 0, 0.25], ["O", "96h", 0.0307, 0.0504, 0.649]], "starting_structure": "a measured one from the Crystallography Open Database"}, "defect_in_r²SCAN": {"supercell_vectors_Å": [[6.005, 6.005, -6.005], [6.005, 6.005, 6.005], [6.005, -6.005, -6.005]], "the_16_nearest_atoms_from_the_guest_by_charge_Å": {"+2": [["O", 0.95, 0.5, 1.11], ["O", 0.95, -0.51, -1.11], ["O", -0.95, 1.11, -0.51], ["O", -0.95, -1.11, 0.51], ["Y", -3.03, 0.0, 0.0], ["Y", 3.05, 0.0, 0.0], ["O", -0.87, -2.65, -1.79], ["O", 0.87, 1.79, -2.64], ["O", -0.87, 2.65, 1.79], ["O", 0.87, -1.79, 2.65], ["Al", -1.49, -3.08, -0.04], ["Al", 1.49, 0.04, -3.07], ["Al", -1.49, 3.08, 0.04], ["Al", 1.49, -0.04, 3.08], ["O", -2.68, 0.34, 2.36], ["O", -2.68, -0.34, -2.36]], "0": [["O", -1.55, 0.3, -0.19], ["O", 0.47, -1.29, -0.84], ["O", 0.53, -0.34, 1.48], ["Al", 0.97, 2.04, -1.11], ["O", 0.35, 0.95, -2.42], ["Y", 2.61, -0.87, 0.37], ["O", 2.33, 1.61, 0.0], ["O", -0.22, 2.87, -0.02], ["Al", 0.99, -0.83, -2.74], ["Al", -2.01, 2.24, 0.37], ["O", -1.81, -2.21, 1.1], ["Y", 1.07, 2.25, 1.83], ["O", -1.37, 1.79, 2.12], ["O", 2.75, -0.51, -2.01], ["Y", -2.03, 0.65, -2.78], ["Y", -3.38, -0.95, 0.39]]}}}, "notes": {"on all the methods": ["Charges from +2 to 0 were calculated, in a supercell of 80 atoms whose images lie 10.4 Å apart. There, at one mean-value k-point, away from Γ, VASP relaxed 41 defect structures with PBEsol, and then, with r²SCAN, the best at each charge that the defect held. A relaxation stops, often at its first step in the second functional, once it is predicted to gain under 4 meV more in the first or 8 meV in the second (16 after its first step), and that gain is counted. One that runs out of steps may have up to 50 meV left. The size correction (after Kumagai and Oba) uses a static permittivity of 11.2. Of the structures in PBEsol, 16 began from random distortions on the reported site, at charges of +2 and 0, and one of these came to no usable end. Where PBEsol left other forms near the best there, the lowest few were relaxed in r²SCAN too. Last, three in PBEsol began from the best structure of a nearby charge. That stage found no clearly lower state that is counted. Each of two sites of Al had its own search through the charges. The numbers here are for the site Al2, on which the defect costs least in r²SCAN, to within 0.05 eV, at a charge of 0.", "No run was made at a negative charge, since the search stops where PBEsol shows no level of the defect's own for more electrons, so such a state isn't ruled out.", "The levels on the other site are only for information, and are from r²SCAN's energies in the first supercell, counted from HSE06's valence-band top. On Al1 it costs 2.42 eV more in mid-gap, and has (+2/0) at 4.48 eV.", "Only the nearest neighbours are listed, so longer bonds may be left out.", "An element's sites are numbered in the order in which the structure lists them.", "Every value leaves out spin–orbit coupling, which in r²SCAN hardly changes the host's gap.", "The host was relaxed with its symmetry kept. On a coarser k-mesh that both codes took, VASP's gap with the supercell's PAW files differs from our DFT code's in HSE06 by +0.012 eV (+0.2%).", "DD-RSH-CAM's share of exact exchange comes from the electronic permittivity in r²SCAN, and wasn't made self-consistent. Fitted to the screening in the random-phase approximation on r²SCAN's bands, its inverse range is 1.45 Å⁻¹.", "The search can still miss a lower structure. In 91 settled defects of a random sample, twelve further random starting structures at each charge that they held lowered the least energy at some Fermi level by over 0.1 eV in 11, in r²SCAN's first supercell. The median of those falls was 0.4 eV (17% of the gap), and the largest 1.9 eV. Counting unstable charges too, 27 of 424 states fell by over 0.1 eV. This record's values include no such further random structures.", "To scale any error here, 0.1 eV is 1.6% of this crystal's gap in HSE06. The tests and other runs of ours that the methods' notes cite mostly used earlier builds of the programs."], "on r²SCAN": ["Aligned by the mean electrostatic potential, HSE06's valence-band top lies 0.83 eV below r²SCAN's, and its conduction-band bottom 0.31 eV above r²SCAN's, whose gap is 5.12 eV with the supercell's settings. Unless it is said below, a deep level stays put while those edges move, so its depth changes by that edge's shift.", "With r²SCAN, VASP also relaxed the states that are stable or nearly so in a larger supercell, of 160 atoms whose images lie 12.0 Å apart, and corrected them likewise. That changed their energies by −0.02 eV at +2, −0.03 eV at +1, +0.02 eV at +1 with the electron trapped and +0.03 eV at 0. The results include those changes, while the structures are the first cell's. Any other charge takes the change of the nearest one that was repeated without a trapped carrier. Counting from the valence-band top, the first cell alone gave (+2/0) at 5.12 eV.", "The level (+2/0) takes more than one electron at once (negative U), and there the charge +1 lies 0.14 eV higher with its electron self-trapped (and its self-interaction taken out).", "At a charge of +2, it has 4 O at 1.55 Å, where Al had 4 O at 1.77 Å. At a charge of 0, it has 3 O at 1.60 Å, where Al had 4 O at 1.77 Å (of which 1 O is now 3.06 Å away), and lies 1.0 Å off the site.", "The following capture's numbers are only for information, and aren't settled, since one of its two states is never stable. At a charge of +1 the defect can capture a hole from the valence-band top, which frees 5.28 eV. The atoms then move, by 2.0 amu^½ Å in mass-weighted distance, and give 0.98 eV to phonons, so the emission peaks at 4.30 eV. That relaxation includes its change of +0.10 eV from the first supercell to the larger one in r²SCAN. Of the first supercell's 0.88 eV, 0.36 eV is the correction for the cell's size, mostly for the ions' polarisation beyond it. The motion and its forces are only those within the cell. By the forces that set off that motion, the phonons' mean energy is 63 meV, and so the Huang–Rhys factor is 16. That makes the band 0.59 eV wide at half its height in the cold, and 0.64 eV at 300 K. The two states' parabolas cross 4.7 eV up, which is the classical barrier to capture without light. Any error in HSE06's gap passes into these energies. This capture is at the level (+2/+1), 5.28 eV above the valence-band top and 0.97 eV below the conduction-band bottom. That isn't among the levels above, since the state at a charge of +1 misses being stable by 0.14 eV where it comes nearest. In that state the electron traps itself. It is shared by two Y, which close from 3.77 to 3.58 Å and hold 37% and 23% of its orbital.", "With the Fermi level at the valence-band top, the formation energy is −1.41 eV at a charge of +1. By these runs that charge is never stable.", "O₂ is taken as no richer than at 1000 K and 1 bar, and all else is at 0 K. With the Fermi level less than 3.35 eV above the valence-band top its energy is below zero, so it would form until it had pushed the Fermi level back.", "HSE06 often makes so wide a gap too narrow, by a few tenths of an eV or, in the widest, by over 2 eV, so levels may lie further from one edge or both than is given, and one just inside the true gap may be missed. The edges' error also passes into the formation energies of charged states, and of those with a shallow or localised carrier.", "The chemical potentials rest on energies at 0 K in r²SCAN, by our DFT code, of the elements, the host and any competing phases, each relaxed within its symmetry and searched for lower magnetic states in small cells. Those phases were picked from lists of known and predicted crystals by earlier calculations and learned potentials' estimates, so one may have been missed. Unmeasured cells that seem to be only the host with a little of the guest weren't counted."], "on HSE06": ["Our DFT code then relaxed the perfect cell and four of the defect's structures in HSE06, on the same lattice. The perfect cell's atoms moved by up to 0.01 Å, which gained 0.02 eV, and the defect's structures were given the same moves beforehand. The valence-band top and the gap of 6.28 eV are HSE06's by our DFT code for the crystal's own cell, whose atoms were relaxed likewise, but on a k-mesh and with its symmetry kept. That widened the gap by 0.03 eV.", "At each structure's end our DFT code searched for a lower electronic state, with the net spin free. The atoms were held in that search, so it can miss a state that is lower only once they have moved. For the states that count it found none more than 0.03 eV lower.", "With r²SCAN, VASP also relaxed the states that are stable or nearly so in a larger supercell, of 160 atoms whose images lie 12.0 Å apart, and corrected them likewise. That changed their energies by −0.02 eV at +2, +0.02 eV at +1 and +0.03 eV at 0. HSE06 wasn't run in that cell, and its energies at those charges are given the same changes. Any other charge takes the change of the nearest one that was repeated without a trapped carrier. Where its own electron is spread and not trapped, that state takes the change of the one without it.", "As the Fermi level rises through the gap, the defect's charge goes from +2 to 0. (+2/0) lies 5.18 eV above the valence-band top and 1.11 eV below the conduction-band bottom. It takes more than one electron at once (negative U), and there the charge +1 lies 0.56 eV higher. No negative state was found to be stable in the gap.", "Counting from the valence-band top, the study from r²SCAN's energies, in HSE06's gap of 6.25 eV on r²SCAN's structure, has (+2/0) at 5.15 eV.", "At a charge of +2, it has 4 O at 1.54 Å, where Al had 4 O at 1.77 Å. At a charge of 0, it has 3 O at 1.60 Å, where Al had 4 O at 1.77 Å (of which 1 O is now 3.09 Å away), and lies 1.1 Å off the site.", "The defect's own relaxation in HSE06 gained 0.01 eV at +2, 0.01 eV at +1 and 0.02 eV at 0.", "HSE06 often makes so wide a gap too narrow, by a few tenths of an eV or, in the widest, by over 2 eV, so levels may lie further from one edge or both than is given, and one just inside the true gap may be missed."], "on DD-RSH-CAM": ["Our DFT code then relaxed the perfect cell and four of the defect's structures in DD-RSH-CAM, on the same lattice. The perfect cell's atoms moved by up to 0.02 Å, which gained 0.08 eV, and the defect's structures were given the same moves beforehand. The valence-band top and the gap of 8.08 eV are DD-RSH-CAM's by our DFT code for the crystal's own cell, whose atoms were relaxed likewise, but on a k-mesh and with its symmetry kept. That widened the gap by 0.01 eV. DD-RSH-CAM's share of exact exchange falls from 100% at short range to 29% at long range, which is the inverse of the crystal's electronic permittivity, and is half way between at 0.3 Å.", "At each structure's end our DFT code searched for a lower electronic state, with the net spin free. The atoms were held in that search, so it can miss a state that is lower only once they have moved. For the states that count it found none more than 0.03 eV lower.", "With r²SCAN, VASP also relaxed the states that are stable or nearly so in a larger supercell, of 160 atoms whose images lie 12.0 Å apart, and corrected them likewise. That changed their energies by −0.02 eV at +2, +0.02 eV at +1 and +0.03 eV at 0. DD-RSH-CAM wasn't run in that cell, and its energies at those charges are given the same changes. Any other charge takes the change of the nearest one that was repeated without a trapped carrier. Where its own electron is spread and not trapped, that state takes the change of the one without it.", "As the Fermi level rises through the gap, the defect's charge goes from +2 to 0. (+2/0) lies 6.52 eV above the valence-band top and 1.56 eV below the conduction-band bottom. It takes more than one electron at once (negative U), and there the charge +1 lies 0.50 eV higher. No negative state was found to be stable in the gap.", "Counting from the valence-band top, the study from r²SCAN's energies, in HSE06's gap of 6.3 eV, has (+2/0) at 5.15 eV. That puts (+2/0) 1.11 eV below HSE06's conduction-band bottom.", "At a charge of +2, it has 4 O at 1.53 Å, where Al had 4 O at 1.76 Å. At a charge of 0, it has 3 O at 1.58 Å, where Al had 4 O at 1.76 Å (of which 1 O is now 3.14 Å away), and lies 1.1 Å off the site.", "The defect's own relaxation in DD-RSH-CAM gained 0.04 eV at +2, 0.04 eV at +1 and 0.06 eV at 0.", "The following capture's numbers are only for information, and aren't settled, since one of its two states isn't counted as stable. At a charge of 0 the defect can capture a hole from the valence-band top, which frees 6.02 eV. The atoms then move, by 7.1 amu^½ Å in mass-weighted distance, and give 3.30 eV to phonons, so the emission peaks at 2.73 eV. Of that relaxation, 0.38 eV is the correction for the cell's size, mostly for the ions' polarisation beyond it. The motion and its forces are only those within the cell. Any error in DD-RSH-CAM's gap passes into these energies. So this capture's relaxation may include a step from one well to another, which one pair of parabolas doesn't describe, and no phonon energy, Huang–Rhys factor, barrier or width is given. This capture is at the level (+1/0), 6.02 eV above the valence-band top and 2.05 eV below the conduction-band bottom. That isn't among the levels above, since the state at a charge of +1 misses being stable by 0.50 eV where it comes nearest. In that state, with one unpaired electron and 68% of the atoms' spin on three Y, it has 4 O at 1.53 Å, where Al had 4 O at 1.76 Å.", "In our tests on oxides of Zn, Cd or main-group metals, DD-RSH-CAM's gap was usually wider than the measured one, in nine of them by 0.7 eV on average. So this gap may be too wide, and levels may lie nearer one edge or both than is given."]}, "run_times": ["HSE06 single point, with a search for lower states, in our DFT code (80 atoms): 205 s on 8 vCPUs (AMD EPYC).", "HSE06 relaxation, with a search for lower states, in our DFT code, 5 runs (80 atoms): 130 to 1,895 s each on 8 vCPUs (AMD EPYC, Intel Xeon).", "HSE06 band edges of the host in our DFT code (80 atoms): 66 s on 16 vCPUs (AMD EPYC).", "HSE06 relaxation of the host's own cell in our DFT code (80 atoms): 94 s on 8 vCPUs (AMD EPYC).", "HSE06 band edges of the host in our DFT code (80 atoms): 434 s on 8 vCPUs (Intel Xeon).", "DD-RSH-CAM single point, with a search for lower states, in our DFT code, 2 runs (80 atoms): 325 to 958 s each on 8 vCPUs (AMD EPYC).", "DD-RSH-CAM relaxation, with a search for lower states, in our DFT code, 5 runs (80 atoms): 237 to 1,676 s each on 8 vCPUs (AMD EPYC).", "DD-RSH-CAM band edges of the host in our DFT code (80 atoms): 80 s on 16 vCPUs (AMD EPYC).", "DD-RSH-CAM relaxation of the host's own cell in our DFT code (80 atoms): 570 s on 8 vCPUs (Intel Xeon).", "DD-RSH-CAM band edges of the host in our DFT code (80 atoms): 540 s on 8 vCPUs (Intel Xeon).", "HSE06 single point of a reference in our DFT code, 2 runs (1 to 4 atoms): 11 to 20 s each on 8 vCPUs (AMD EPYC).", "r²SCAN single point, with a search for lower states, in our DFT code, 3 runs (80 atoms): 51 to 73 s each on 8 vCPUs (Intel Xeon).", "r²SCAN single point of a reference in our DFT code, 2 runs (1 to 4 atoms): 3 s each on 8 vCPUs (AMD EPYC)."]}